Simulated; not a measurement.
{"formula": "La2MnRh3As4", "space_group": "P-4m2", "property": "electric field gradients and quadrupole couplings", "method": {"name": "r²SCAN", "program": "dft", "known_error": "In our tests on 74 crystals, none a known magnet or with a U, 83 quadrupole couplings lay typically 10% from the measured ones, but small ones can be far off, and in four salts with nearly degenerate d orbitals Fe's Mössbauer splittings were mostly 1.6 to 3 times too large."}, "notes": ["The gradients are for atoms at rest. Vzz is the tensor's principal value of largest size. A coupling is the size of eQVzz/h, for the isotope's tabulated quadrupole moment Q (Stone, IAEA, INDC(NDS)-0833, 2021). A site's number counts its element's sites in the structure's order.", "The remaining notes are on the crystal's structure and ground state.", "r²SCAN can give a metal moments that are too large, or that the real one lacks, and can choose the wrong order."], "caution": "Some of these results are doubtful; see the notes after them.", "values": {"sites": {"La": {"Vzz_1e21_V_per_m2": -1.07, "asymmetry": 0.14, "isotope": "139La", "quadrupole_coupling_size_MHz": 5.31, "highest_NQR_line_MHz": 1.14}, "Mn": {"Vzz_1e21_V_per_m2": -0.27, "asymmetry": 0.92, "isotope": "55Mn", "quadrupole_coupling_size_MHz": 2.19, "highest_NQR_line_MHz": 0.587}, "Rh1": {"Vzz_1e21_V_per_m2": -1.31, "asymmetry": 0.56}, "Rh2": {"Vzz_1e21_V_per_m2": -4.45, "asymmetry": 0.23}, "As1": {"Vzz_1e21_V_per_m2": -9.25, "asymmetry": 0.06, "Vzz_axis": "along c", "isotope": "75As", "quadrupole_coupling_size_MHz": 69.6, "highest_NQR_line_MHz": 34.8}, "As2": {"Vzz_1e21_V_per_m2": -9.26, "asymmetry": 0.01, "Vzz_axis": "along c", "isotope": "75As", "quadrupole_coupling_size_MHz": 69.7, "highest_NQR_line_MHz": 34.8}, "As3": {"Vzz_1e21_V_per_m2": -3.4, "asymmetry": 0.42, "Vzz_axis": "at right angles to c", "isotope": "75As", "quadrupole_coupling_size_MHz": 25.6, "highest_NQR_line_MHz": 13.2}}}, "structure": {"cell": {"a": 4.331, "c": 10.12}, "sites": [["La", "2g", 0, 0.5, 0.2603], ["Mn", "1a", 0, 0, 0], ["Rh", "1b", 0.5, 0.5, 0], ["Rh", "2g", 0, 0.5, 0.6136], ["As", "1c", 0.5, 0.5, 0.5], ["As", "1d", 0, 0, 0.5], ["As", "2g", 0, 0.5, 0.8608]], "relaxed_in": "r²SCAN", "starting_structure": "a calculated one from the Alexandria database"}, "ground_state": {"method": "r²SCAN", "program": "dft", "energy_above_hull_meV_per_atom": 22, "magnetic_order": "antiferromagnetic"}, "notes_on_the_results": {"notes": ["By Löwdin's projections, As1's p orbital along the axis of Vzz holds 1.27 electrons, and the two across it 1.10 each on average; As2's p orbital along the axis of Vzz holds 1.27 electrons, and the two across it 1.10 each on average; As3's p orbital along the axis of Vzz holds 1.34 electrons, and the two across it 1.26 each on average. These counts move charge from anions to cations, so they compare only between sites with like neighbours, and to about 0.03 electron. In our tests an imbalance of under 0.2 electron followed the gradient poorly.", "At La, Mn, Rh1 and Rh2, a coarser mesh of k-points may change the gradient by up to a quarter, or by 0.04 × 10²¹ V/m² where it is small.", "The gradients are those of the magnetic state, whose order, uneven filling of the orbitals or slight distortion can give a site a gradient or an asymmetry that the structure's symmetry forbids. Where it makes a site's atoms differ, the largest is given. Vzz runs from −3.40 to −3.30 at As3, from −1.07 to −0.92 at La and from −4.45 to −4.07 at Rh2. An NQR line leaves out the hyperfine field of that order, which would split it.", "Where the asymmetry is near 1, Vzz's sign and axis say little.", "The remaining notes are on the crystal's structure and ground state.", "A non-collinear magnetic order, of which none was calculated, is likely to be lower."]}, "run_times": {"this_property": ["r²SCAN single point with electric field gradients, 2 runs (40 atoms, spin-polarised): 2.6 min (80 k-points) and 5.4 min (144 k-points) on 16 vCPUs (AMD EPYC).", "r²SCAN single point (40 atoms, 128 k-points, spin-polarised): 7.0 min on 16 vCPUs (AMD EPYC).", "Together these used 4.0 vCPU-hours."]}}